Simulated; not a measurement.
{"formula": "Cs2IrBrCl5", "space_group": "I4mm", "property": "magnetic ground state among collinear orders", "method": {"name": "r²SCAN+rVV10", "program": "The DFT code, and the DFT code for spin–orbit coupling, in r²SCAN's locally collinear form", "known_error": "On insulators without a U in our tests, it told rightly whether a magnet has a net moment or is an antiferromagnet in 124 of 135, missed measured ordered moments by 0.4 μB on average, and gave an order to 9 of 22 that really have none. Its competing phases and elements may have used any of our builds. Put on one zero, their energies agreed within 0.13 meV per atom in nine of ten, but about one magnetic run in fifty ended in another state."}, "notes": ["The moments are spins alone, and a site's is that within a sphere whose radius is about 0.4 of its atom's shortest bond. That holds only a third to three quarters of a 4d or 5d ion's spin.", "A label such as Cl1 counts that element's sites, in the structure's order.", "The values with spin–orbit coupling rest on a further run, with no atom moved and the spins started along c. All the others leave it out.", "The ground state's two gaps alone don't show whether spin–orbit coupling has inverted the bands.", "Without a U, the gap in r²SCAN+rVV10 of a compound with moments on an open d shell can be several times too narrow.", "The magnetic orders were compared without spin–orbit coupling, which is strong on Ir, and can change which is lowest."], "caution": "Some of these results are doubtful; see the notes after them.", "values": {"magnetic_order": "antiferromagnetic", "kind_of_order_is_decided_in_this_method": false, "net_moment_μB_per_formula_unit": 0.0, "site_moments_μB": {"Ir": [0.55, -0.55], "Br": [0.04, -0.04], "Cl1": [0.04, -0.04], "Cl2": [0.03, -0.03]}, "with_spin_orbit": {"sizes_of_spin_moments_μB": {"Ir": 0.16}}, "without_it_on_the_same_k_points": {"sizes_of_spin_moments_μB": {"Ir": 0.55}}, "list_of_orders_from_another_structure_or_filling": [{"order": "spins opposed in 1/4 of the Ir–Ir pairs at 7.12 Å and 1/4 at 7.34 Å", "energy_meV_per_magnetic_atom": -19.3}, {"order": "the ground state's order (spins opposed in half of the Ir–Ir pairs at 7.12 Å and half at 7.34 Å)", "energy_meV_per_magnetic_atom": -19.3}, {"order": "parallel spins", "energy_meV_per_magnetic_atom": 0}, {"order": "spins opposed in half of the Ir–Ir pairs at 7.12 Å and all at 7.34 Å", "energy_meV_per_magnetic_atom": 13.7}, {"order": "spins opposed in all of the Ir–Ir pairs at 7.12 Å and none at 7.34 Å (0.4 μB on Ir)", "energy_meV_per_magnetic_atom": 56}]}, "structure": {"cell": {"a": 7.3, "c": 9.933}, "sites": [["Cs", "4b", 0, 0.5, 0], ["Ir", "2a", 0, 0, 0.2494], ["Br", "2a", 0, 0, 0.001], ["Cl", "2a", 0, 0, 0.4848], ["Cl", "8c", 0.2266, 0.2266, 0.2498]], "relaxed_in": "r²SCAN+rVV10", "starting_structure": "a calculated one from the Alexandria database"}, "ground_state": {"method": "r²SCAN+rVV10", "program": "The DFT code, and the DFT code for spin–orbit coupling, in r²SCAN's locally collinear form", "energy_above_hull_meV_per_atom": null}, "notes_on_the_results": {"notes": ["By their coarse meshes of k-points, the list's energies can be several meV off.", "The runs in the list of orders had another structure, spin state or filling of the orbitals than the ground state, so their energies don't measure the coupling of its spins.", "The magnetic order is undecided, since the lowest states are too close to rank with confidence. One of them has a net moment of 1.0 μB per formula unit, and the values are for another. Spins are opposed in half of the Ir–Ir pairs at 7.16 Å and in half at 7.30 Å. The spins form alternating (101) layers, 5.9 Å apart. With its spins parallel, the net moment is 1.00 μB per formula unit, which counts the spin outside the spheres too.", "This is the lowest state found from eight collinear starts. The list's distances and energies, per Ir, are from rougher runs with fewer k-points, on the structure to which parallel spins first relaxed. With the two compared states relaxed and with the full k-points, this state lies 0.1 meV per Ir below parallel spins. The list leaves out the state without moments, which lies at +85.", "Parallel spins gain 25 meV per Ir on leaving the crystal's symmetry, under which the electrons share a degenerate level's orbitals equally. That comes from filling some of those orbitals rather than others, together with the distortion, and mostly from the filling if the atoms hardly move. The comparison of the orders allows for it.", "In its magnetic order, a distortion strains the crystal by up to 0.4%, which is averaged out in the structure that is given.", "The two runs' gaps are 0.42 eV with the coupling and 0.20 eV without it. The gap with the coupling is given as it stands, so its difference from the ground state's own gap includes the change of PAW data.", "With spin–orbit coupling, Ir's spin density can point many ways within each atom, and r²SCAN has no unique form for that. The run with it takes the locally collinear form, which follows the spin's direction at each point. The gap and Ir's spin can depend strongly on that choice, and on the code. The projected form, which is the DFT code's default and takes only the spin along one axis, tends to give narrower gaps, and the multicollinear form wider ones. None is known to be the most accurate.", "The integral of the spin density's size, whatever its direction, is 1.07 μB per formula unit with the coupling and 1.08 without it."]}}